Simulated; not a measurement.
{"formula": "C7H12ClO6P", "space_group": "P-1", "property": "Bader charges", "method": {"name": "r²SCAN+rVV10, with Bader's analysis of the density", "program": "our DFT code", "known_error": "In our tests on over 100 crystals, our DFT code's and VASP's mean charges of an element differed by 0.01 e in the median, and by about 0.3 e at most, in perchlorates, where our DFT code's match a calculation with all the electrons."}, "notes": ["Sites are numbered by element in the order of the structure's list, and are given only where an element's atoms differ by 0.05 e or more.", "A Bader charge is not an oxidation state: in a salt it's usually smaller, and in an alloy it also counts how the atoms share the space.", "Our own script averages the atoms' charges, and gives any maximum of the density on a bond between two like atoms of a non-metal or metalloid to those atoms.", "The remaining notes are on the crystal's structure and ground state.", "In a crystal of molecules, the gap in r²SCAN+rVV10 was typically 35 to 45% narrower than by G₀W₀ in our tests."], "values": {"mean_charges_e": {"C": 0.33, "H": 0.19, "P": 3.2, "O": -1.24, "Cl": -0.27}, "charges_of_unlike_sites_e": {"C1": -0.18, "C2": 1.32, "C3": 0.39, "C4": -0.66, "C5": 1.62, "C6": -0.59, "C7": 0.4, "H1": 0.08, "H2": 0.11, "H3": 0.11, "H4": 0.08, "H5": 0.09, "H6": 0.61, "H7": 0.05, "H8": 0.14, "H9": 0.62, "H10": 0.09, "H11": 0.17, "H12": 0.07, "O1": -1.51, "O2": -1.13, "O3": -1.17, "O4": -1.24, "O5": -1.15, "O6": -1.24}, "mean_basin_volumes_Å3": {"C": 8.6, "H": 4.9, "P": 4.9, "O": 15.1, "Cl": 29.5}}, "structure": {"cell": {"a": 7.374, "b": 8.39, "c": 8.836, "alpha": 71.25, "beta": 80.5, "gamma": 70.86}, "sites": [["C", "2i", 0.073, 0.1861, 0.0514], ["C", "2i", 0.1516, 0.9836, 0.2978], ["C", "2i", 0.1487, 0.6862, 0.3542], ["C", "2i", 0.1891, 0.1201, 0.3295], ["C", "2i", 0.2574, 0.1073, 0.4782], ["C", "2i", 0.3501, 0.3708, 0.0743], ["C", "2i", 0.3623, 0.2657, 0.6086], ["H", "2i", 0.0355, 0.7342, 0.2721], ["H", "2i", 0.0766, 0.757, 0.9791], ["H", "2i", 0.1676, 0.1765, 0.9441], ["H", "2i", 0.1111, 0.5973, 0.4659], ["H", "2i", 0.2859, 0.6218, 0.3005], ["H", "2i", 0.2425, 0.5832, 0.7261], ["H", "2i", 0.2416, 0.3192, 0.6854], ["H", "2i", 0.316, 0.4843, 0.9689], ["H", "2i", 0.33, 0.7379, 0.6558], ["H", "2i", 0.4502, 0.3548, 0.5633], ["H", "2i", 0.4115, 0.4004, 0.163], ["H", "2i", 0.4452, 0.1347, 0.674], ["P", "2i", 0.1352, 0.309, 0.1647], ["O", "2i", 0.0178, 0.5295, 0.8122], ["O", "2i", 0.0939, 0.0081, 0.1554], ["O", "2i", 0.1711, 0.8294, 0.4003], ["O", "2i", 0.2835, 0.9809, 0.5979], ["O", "2i", 0.2898, 0.259, 0.4697], ["O", "2i", 0.3642, 0.611, 0.7049], ["Cl", "2i", 0.4689, 0.8016, 0.9886]], "relaxed_in": "r²SCAN+rVV10", "starting_structure": "a measured one from the Crystallography Open Database"}, "ground_state": {"method": "r²SCAN+rVV10", "program": "our DFT code", "energy_above_hull_meV_per_atom": 276, "magnetic_order": "none"}, "notes_on_the_results": {"notes": ["The remaining notes are on the crystal's structure and ground state.", "Its volume ends 9% smaller than in the measured structure from which it began. The calculation leaves out thermal and zero-point expansion."]}, "run_times": {"this_property": ["Our DFT code, r²SCAN+rVV10 single point with Bader charges (54 atoms, 80 k-points): 33 s on 16 vCPUs (AMD EPYC)."]}}